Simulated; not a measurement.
{"formula": "BaMo2(P2O7)2", "space_group": "C2/c", "property": "band gap and magnetic moments under pressure", "method": {"name": "r²SCAN+U (U = 2.7 eV on Mo), from cells of slightly less and more volume with the shape and atoms relaxed, at 0 K", "program": "dft", "known_error": "In our tests of r²SCAN on nine mostly stiff crystals without moments, the gap's dE/d ln V was on average 1.0 eV from the measured one and its dE/dP 7 meV per GPa, though a soft crystal's error per GPa can be many times that, and those tests say nothing of a magnet's slopes."}, "notes": ["The remaining notes are on the crystal's structure and ground state.", "The gap in r²SCAN+U may be too narrow, but a U on Mo or W can also open a gap in a crystal that is really a metal.", "r²SCAN+U can choose the wrong magnetic order, or give one to a crystal that really has none."], "caution": "Some of these results are doubtful; see the notes after them.", "structure": {"cell": {"a": 10.884, "b": 10.68, "c": 9.871, "beta": 103.68}, "sites": [["Ba", "4c", 0.25, 0.25, 0], ["Mo", "4a", 0, 0, 0], ["Mo", "4e", 0, 0.4507, 0.25], ["P", "8f", 0.055, 0.3086, 0.5588], ["P", "8f", 0.2239, 0.0454, 0.301], ["O", "8f", 0.0154, 0.1783, 0.5937], ["O", "8f", 0.0379, 0.402, 0.9018], ["O", "8f", 0.0632, 0.3193, 0.4093], ["O", "8f", 0.1342, 0.0859, 0.1659], ["O", "8f", 0.1622, 0.0131, 0.4182], ["O", "8f", 0.1851, 0.4405, 0.2125], ["O", "8f", 0.1917, 0.3291, 0.6609]], "relaxed_in": "r²SCAN+U (U = 2.7 eV on Mo)", "starting_structure": "a measured one from the Crystallography Open Database"}, "values": {"gap_slope_with_pressure_meV_per_GPa": 66.9, "gap_slope_with_log_volume_eV": -3.92, "least_direct_gap_slope_with_log_volume_eV": null, "log_moment_slope_with_log_volume": 0.01, "hydrostatic_bulk_modulus_GPa": 58.6}, "ground_state": {"method": "r²SCAN+U", "program": "dft", "energy_above_hull_meV_per_atom": 0, "band_gap_eV": 4.24, "magnetic_order": "ferrimagnetic", "kind_of_order_is_decided_in_this_method": false}, "notes_on_the_results": {"notes": ["With 2% less and more volume (steps of 0.02 in ln V), and the shape and atoms relaxed, in the same magnetic order, the pressure changes by +1.19 and −1.16 GPa, which is a bulk modulus of 58.6 GPa. Each 1% of volume changes a by 0.17%, b by 0.41% and c by 0.46%, and the angles too.", "The r²SCAN+U gap changes by +75 meV when squeezed and by −82 meV when stretched, so dE/d ln V is −3.92 eV and dE/dP is 66.9 meV per GPa.", "The least direct gap changes by +76 meV when squeezed and by −84 meV when stretched. Those make no single slope. The squeezed side alone gives a dE/d ln V of −3.81 eV and the stretched side −4.22, and neither counts as a result.", "The integral of the spin density's size, which is 0.29 μB per atom, changes by −0.02% when squeezed and by +0.02% when stretched, so d ln m/d ln V is 0.01. The net moment doesn't change.", "The remaining notes are on the crystal's structure and ground state.", "The magnetic order is undecided, since the lowest states are too close to rank with confidence.", "The gap depends on the order: in r²SCAN+U and on the same k-points, another state, with opposed spins and no net moment, has a gap that is 0.08 eV wider."]}, "run_times": {"this_property": ["r²SCAN+U relaxation in a fixed cell, 9 runs (42 atoms, 75 k-points, spin-polarised): from 1.7 min (3 steps) to 3.6 min (7 steps) on 16 vCPUs (AMD EPYC), summing to 23 min.", "r²SCAN+U single point with band energies, 3 runs (42 atoms, 75 k-points, bands at 38 k-points, spin-polarised): 69 to 82 s each on 16 vCPUs (AMD EPYC), summing to 3.7 min.", "Together these used 7.2 vCPU-hours."]}}